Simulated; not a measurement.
{"formula": "LaAu2Zn4", "space_group": "P4_2/mnm", "property": "relaxed structure and formation energy", "method": {"name": "r²SCAN", "program": "our DFT code", "known_error": "On alloys and other crystals with few anions or none in our tests, it missed measured formation enthalpies by 0.05 eV per atom and volumes by 1.5% on average. Its competing phases and elements may have used any of our builds. Put on one zero, their energies agreed within 0.13 meV per atom in nine of ten, but about one magnetic run in fifty ended in another state."}, "notes": ["A learned potential took the relaxation's first steps, and DFT finished it. No distortion of lower symmetry was looked for, except any that an order of spins or orbitals brings, so the crystal may be unstable against one.", "The values with spin–orbit coupling rest on a further run, with no atom moved. All the others leave it out. In our tests on six compounds, our DFT code and VASP differed by 0.01 eV per atom on average in the coupling's effect on the formation energy.", "The hull is built from a list of measured and predicted phases of these elements, in the same method. Most of those were relaxed by a learned potential and then loosely by DFT, which in a few left the potential's cell as it was.", "In our tests the cohesive energies of 22 transition metals missed by 0.4 eV per atom on average, and a compound carries its elements' errors in proportion.", "The states at the Fermi level are averaged over about 0.1 eV.", "The formation energy is relative to double hcp La, fcc Au and hcp Zn.", "Our list of phases has no other structure of this formula, so none was compared."], "values": {"formation_energy_eV_per_atom": -0.477, "energy_above_hull_meV_per_atom": 15, "cohesive_energy_eV_per_atom": 2.86, "band_gap_eV": 0.0, "states_at_fermi_level_per_eV_per_atom": 0.29, "unenhanced_sommerfeld_coefficient_mJ_per_K2_per_mol_of_atoms": 0.68, "density_g_per_cm3": 10.15, "volume_Å3_per_atom": 18.57, "magnetic_order": "none", "formation_energy_with_spin_orbit_eV_per_atom": -0.494, "band_gap_with_spin_orbit_eV": 0.0, "states_at_fermi_level_with_spin_orbit_per_eV_per_atom": 0.29, "dimensions_of_bonding": 3, "is_polar": false, "nearest_neighbours_Å": {"Au–Zn": 2.59, "La–Au": 3.16}, "neighbours": {"La": "6 Au (2 at 3.16 and 4 at 3.18 Å) and 12 Zn (4 at 3.40 and 8 at 3.55 Å)", "Au": "6 Zn (2 at 2.59 and 4 at 2.68 Å) and 3 La (1 at 3.16 and 2 at 3.18 Å)", "Zn": "3 Au (1 at 2.59 and 2 at 2.68 Å), 6 Zn (1 at 2.71, 4 at 2.87 and 1 at 2.88 Å) and 3 La (1 at 3.40 and 2 at 3.55 Å) [1 more Au at 3.52 Å]"}, "lowest_mixture_of_other_formulas": [{"formula": "LaAu2Zn2", "space_group": "I4/mmm", "share_of_atoms": 0.51, "formation_energy_eV_per_atom": -0.622, "structure_is_from": "OQMD"}, {"formula": "LaAu2Zn9", "space_group": "I4_1/amd", "share_of_atoms": 0.49, "formation_energy_eV_per_atom": -0.356, "structure_is_from": "Alexandria"}], "energy_above_that_mixture_meV_per_atom": 15}, "structure": {"cell": {"a": 7.785, "c": 4.289}, "sites": [["La", "2a", 0, 0, 0], ["Au", "4f", 0.2867, 0.2867, 0], ["Zn", "8i", 0.1487, 0.59, 0]], "relaxed_in": "r²SCAN", "before_relaxation": {"source": "a calculated one from the Alexandria database", "space_group": "P4_2/mnm", "cell": {"a": 7.798, "c": 4.402}, "sites": [["La", "2a", 0, 0, 0], ["Au", "4f", 0.2874, 0.2874, 0], ["Zn", "8i", 0.1489, 0.5932, 0]]}}, "notes_on_the_results": {"notes": ["The relaxed crystal is itself among the listed phases, one from Alexandria.", "No lower state came from starting with parallel or opposed spins.", "Its electrons could fill whole bands, but these overlap the next by at least 1.27 eV."]}, "run_times": {"relaxation_and_ground_state": ["The learned potential PET-MAD, first guess at the structure, which DFT may not use (14 atoms): 11 s on 4 vCPUs (Intel Xeon).", "Our DFT code, r²SCAN single point, 7 runs (14 atoms): from 14 s (128 k-points, light settings) to 25 s (350 k-points) on 4 vCPUs (AMD EPYC), summing to 2.4 min.", "Our DFT code, r²SCAN single point, 2 runs (28 atoms, 64 k-points, spin-polarised, light settings): 21 to 23 s each on 16 vCPUs (AMD EPYC).", "Our DFT code, r²SCAN relaxation (14 atoms, 160 k-points, 7 steps): 13 s on 16 vCPUs (AMD EPYC).", "Our DFT code, r²SCAN single point with band energies (14 atoms, 225 k-points, bands at 108 k-points): 15 s on 16 vCPUs (AMD EPYC).", "Our DFT code, r²SCAN single point with density of states (14 atoms, 108 k-points, 864-point k-mesh for the density of states): 12 s on 16 vCPUs (AMD EPYC).", "Our DFT code, r²SCAN+SOC single point with density of states (14 atoms, 108 k-points, 864-point k-mesh for the density of states): 42 s on 16 vCPUs (AMD EPYC).", "Together these used 44 vCPU-minutes."]}}